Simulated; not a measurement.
{"formula": "YCuBC", "space_group": "P4/nmm", "property": "plasma frequency and Fermi velocity", "method": {"name": "r²SCAN", "program": "The DFT code and BoltzTraP2 26.3.1", "known_error": "In our tests on 28 metals, its plasma frequencies missed the measured ones by 13% in the median and were mostly too high, most of all in the magnets Fe and FeSn, at 1.7 and 2.6 times the measured."}, "notes": ["BoltzTraP2 interpolated the bands from 195 irreducible k-points. The sums over the Fermi surface are at 300 K, without spin–orbit coupling. The plasma frequency is Drude's, unscreened. All electrons are taken to have one mean free path λ, which isn't calculated. Correlations that make electrons heavier are left out."], "structure": {"origin_choice": 2, "cell": {"a": 3.574, "c": 7.888}, "sites": [["Y", "2c", 0.25, 0.25, 0.3387], ["Cu", "2a", 0.75, 0.25, 0], ["B", "2c", 0.25, 0.25, 0.8297], ["C", "2c", 0.25, 0.25, 0.6457]], "relaxed_in": "r²SCAN", "starting_structure": "a calculated one from the Alexandria database"}, "values": {"plasma_frequency_eV": 4.11, "rms_fermi_velocity_1e5_m_per_s": 5.93, "resistivity_times_mean_free_path_1e-16_ohm_m2": 18.2, "lowest_plasma_frequency_eV": 3.11, "highest_plasma_frequency_eV": 4.52, "resistivity_times_mean_free_path_along_best_axis_1e-16_ohm_m2": 15.0, "resistivity_times_mean_free_path_along_worst_axis_1e-16_ohm_m2": 32.1}, "ground_state": {"method": "r²SCAN", "program": "dft", "energy_above_hull_meV_per_atom": 28, "magnetic_order": "none"}, "notes_on_the_results": {"notes": ["The plasma frequency is 4.52 eV in the ab plane and 3.11 along c, with a root mean square of 4.11. On their own k-mesh, these sums have 0.23 states per eV and atom at the Fermi level.", "The resistivity times λ is 15.0 × 10⁻¹⁶ Ω m² in the ab plane and 32.1 along c, with a harmonic mean of 18.2."]}, "run_times": {"this_property": ["r²SCAN single point with band energies, 2 runs (8 atoms, 432 k-points): 10 s (bands at 75 k-points) and 11 s (bands at 195 k-points) on 4 vCPUs (AMD EPYC).", "r²SCAN single point with band energies (8 atoms, 432 k-points, bands at 320 k-points): 8 s on 16 vCPUs (AMD EPYC).", "BoltzTraP2, band interpolation and Boltzmann transport, 2 runs (8 atoms, 2 bands): 3 s (75 irreducible k-points) and 4 s (195 irreducible k-points) on 4 vCPUs (AMD EPYC).", "Together these used 4.0 vCPU-minutes."]}}